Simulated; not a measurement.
{"formula": "BaMoO4", "space_group": "I4_1/a", "property": "relaxed structure and ground state", "method": {"name": "vdW-DF2", "program": "VASP 6.6.1", "in_general": "The crystal is relaxed with density functional theory in VASP, a plane-wave PAW code, using vdW-DF2, a nonlocal van der Waals functional, with spin. DFT starts from a learned potential's guess (PET-MAD or PET-OMat) where that lies near the starting structure, and from the starting structure too where the guess goes far. A few collinear magnetic orders are tried wherever a moment survives, and the relaxation keeps the starting symmetry unless such an order lowers it. All this is at 0 K, for perfectly ordered crystals, without zero-point energy, spin–orbit coupling or a Hubbard U. VASP gives the energies, forces and stresses, and our own optimiser moves the atoms and the cell, with the stress corrected for the finite cutoff."}, "structure": {"origin_choice": 2, "cell": {"a": 5.731, "c": 13.063}, "sites": [["Ba", "4a", 0, 0.25, 0.125], ["Mo", "4b", 0, 0.25, 0.625], ["O", "16f", 0.1183, 0.0162, 0.702]], "relaxed_in": "vdW-DF2", "starting_structure": "a measured one from the Crystallography Open Database", "before_relaxation": {"space_group": "I4_1/a", "origin_choice": 2, "cell": {"a": 5.585, "c": 12.829}, "sites": [["Ba", "4a", 0, 0.25, 0.125], ["Mo", "4b", 0, 0.25, 0.625], ["O", "16f", 0.1146, 0.0217, 0.7]]}}, "values": {"volume_Å3_per_atom": 17.87, "density_g_per_cm3": 4.6, "formation_energy_eV_per_atom": -2.942, "band_gap_eV": 3.81, "least_direct_gap_eV": 3.81, "magnetic_order": "none"}, "measured": ["Measured at 298 K: a = 5.585 Å and c = 12.829 Å (Nogueira et al., Journal of Applied Crystallography, 2013; COD 2300459). The relaxed volume is 7.2% larger. In the measured cell, the relaxed fractional coordinates put every atom within 0.05 Å of its measured place."], "notes_on_the_results": {"notes": ["Relaxed BaMoO₄: space group I4_1/a, 12 atoms in the primitive cell, 17.87 Å³ per atom, 4.60 g/cm³", "Neighbours: Ba has 8 O (4 at 2.81 and 4 at 2.85 Å) [BaO₈ triangular dodecahedron]. Mo has 4 O at 1.81 Å [MoO₄ tetrahedron]. O has 1 Mo at 1.81 Å and 2 Ba at 2.81 and 2.85 Å.", "Formation energy: −2.942 eV per atom, from bcc Ba (space group Im-3m), bcc Mo (space group Im-3m) and O₂ molecules.", "Magnetism: no moments survive from a start with parallel spins.", "Band gap (vdW-DF2): 3.81 eV, direct, at Γ."]}, "run_times": {"this_calculation": ["VASP, vdW-DF2 single point, 2 runs (12 atoms): 63 s (32 k-points, spin-polarised, light settings) and 86 s (128 k-points) on 16 vCPUs (AMD EPYC).", "The learned potential PET-OMat, finite-difference Hessian to precondition DFT's relaxation (12 atoms): 12 s on 4 vCPUs (AMD EPYC).", "VASP, vdW-DF2 relaxation (12 atoms, 32 k-points, 4 steps): 2.0 min on 16 vCPUs (AMD EPYC).", "VASP, vdW-DF2 single point with band energies (12 atoms, 4×4×4 k-mesh, bands at 65 k-points): 2.5 min on 16 vCPUs (AMD EPYC).", "Together these used 1.9 vCPU-hours."]}}